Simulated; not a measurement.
{"formula": "Ti4NbNi", "space_group": "P4/mmm", "property": "altermagnetism and spin splitting", "method": {"name": "r²SCAN", "program": "dft", "known_error": "Its classing of a given order agreed with a second analysis for all 137 antiferromagnets in our tests, so it is as sure as the calculated order and structure."}, "notes": ["In the calculated order, spins are opposed in all of the Ni–Ni pairs at 2.95 Å and in none at 4.17 Å. The real crystal's pattern can be another."], "caution": "The crystal's structure or ground state is in some doubt; see the notes after the results.", "structure": {"cell": {"a": 2.947, "c": 11.092}, "sites": [["Ti", "2g", 0, 0, 0.3599], ["Ti", "2h", 0.5, 0.5, 0.1904], ["Nb", "1a", 0, 0, 0], ["Ni", "1d", 0.5, 0.5, 0.5]], "relaxed_in": "r²SCAN", "starting_structure": "a calculated one from the Alexandria database"}, "values": {"is_altermagnet": false, "largest_spin_moment_within_a_sphere_μB": 0.24}, "ground_state": {"method": "r²SCAN", "program": "dft", "energy_above_hull_meV_per_atom": 63, "magnetic_order": "antiferromagnetic", "kind_of_order_is_decided_in_this_method": false}, "notes_on_the_results": {"notes": ["It isn't an altermagnet, since a translation takes one spin's atoms to the other's, which makes the two spins' bands the same at every k-point. None of the orders that were searched is one.", "The remaining notes are on the crystal's structure and ground state.", "The magnetic order is undecided, since the lowest states are too close to rank with confidence. DFT often gives a metal weak moments that the real one lacks, so this one's may not be real."]}}